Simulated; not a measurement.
{"formula": "CaSc2Ga9", "space_group": "P4/mmm", "property": "orbital make-up of the electronic states", "method": {"name": "r²SCAN, with Löwdin's projections of the states", "program": "our DFT code", "known_error": "In our tests on 61 crystals, our DFT code and VASP agreed within 0.05 eV on a centre and 1 point on a share nine times in ten, but another choice of orbitals often changes a share by 10 to 60% of itself, and typically moves a centre by 0.1 eV, or by 0.3 for an early metal's d and 0.7 for a metal's p."}, "notes": ["Our DFT code projects the states on free atoms' orbitals, made orthogonal by Löwdin's method, and our own script averages over energy, so counts and shares are approximate.", "A shell's centre is the mean energy of the middle 80% of its filled states, over all its element's atoms, and its marks are the means around their 10% and 90% points. Its count includes its share of the bonds, so a formally empty shell has one too.", "Energies are from the Fermi level, and states are counted down to −17 eV. A shell may have gaps between its marks, so its centre is a mean and needn't be a level. Weight in a distant band can pull a mark far out, and the centre too.", "Densities of states are of both spins, and are converged to about 5%, except beside narrow peaks and in dips. Those at the Fermi level are averaged over about 0.1 eV, so beside a steep edge they take in its tail.", "The rest of the states lies in shells that aren't named, such as most elements' outer s, or in no orbital, as between the atoms. Most metals' empty p shells aren't projected on, so their neighbours' counts and shares take in part of that weight.", "The empty d shell of Ca is projected on for the shares, and not for the counts.", "The d shells of Ca and Sc are wide enough to take in part of the neighbours' states, so their weight in the filled states and at the Fermi level can be too high."], "values": {"filled_shells": {"Sc 3d": {"electrons_per_atom": 2.1, "centre_eV": -2.25, "lower_mark_eV": -6.2, "upper_mark_eV": -0.4}, "Ga 4s": {"electrons_per_atom": 1.2, "centre_eV": -6.13, "lower_mark_eV": -9.7, "upper_mark_eV": -2.0}, "Ga 4p": {"electrons_per_atom": 2.1, "centre_eV": -3.52, "lower_mark_eV": -8.3, "upper_mark_eV": -0.8}}, "states_at_the_fermi_level_per_eV_per_atom": 0.43, "mean_states_per_eV_per_atom_in_ranges_from_the_fermi_level": {"−1.5 to 0 eV": 0.38, "−0.3 to 0 eV": 0.37, "0 to 0.3 eV": 0.43, "0 to 1.5 eV": 0.42}, "shares_at_the_fermi_level_percent": {"Ga 4p": 46, "Sc 3d": 24, "Ga 4s": 19, "Ca 3d": 7, "the rest": 3}, "states_at_the_fermi_level_per_eV_per_atom_of_its_element": {"Ca 3d": 0.37, "Sc 3d": 0.61, "Ga 4s": 0.11, "Ga 4p": 0.26}}, "structure": {"cell": {"a": 4.142, "c": 12.459}, "sites": [["Ca", "1a", 0, 0, 0], ["Sc", "2g", 0, 0, 0.3405], ["Ga", "1c", 0.5, 0.5, 0], ["Ga", "2e", 0, 0.5, 0.5], ["Ga", "2h", 0.5, 0.5, 0.3349], ["Ga", "4i", 0, 0.5, 0.1758]], "relaxed_in": "r²SCAN", "starting_structure": "a calculated one from the Alexandria database"}, "ground_state": {"method": "r²SCAN", "program": "our DFT code", "energy_above_hull_meV_per_atom": 71, "magnetic_order": "none"}, "notes_on_the_results": {"notes": ["Within 1.5 eV of the Fermi level the density of states, per eV and atom and averaged over about 0.1 eV, is highest (0.50) at the lower end of that range. Within 1.5 eV of the Fermi level it is lowest (0.30) at −0.40 eV."]}, "run_times": {"this_property": ["Our DFT code, r²SCAN single point with density of states, 2 runs (12 atoms, 243 k-points, 1,536-point k-mesh for the density of states): 21 to 23 s each on 16 vCPUs (AMD EPYC).", "Of these, the runs added for the analysis of the shells (methods run: r²SCAN) used 6.1 vCPU-minutes.", "Of these, the runs added for the analysis of the Fermi level (methods run: r²SCAN) used 5.6 vCPU-minutes.", "A calculation may also rest on runs that weren't added for it."]}}